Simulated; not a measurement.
{"formula": "Ti8PdSi2Bi4", "space_group": "I-42m", "property": "magnetic ground state among collinear orders", "method": {"name": "r²SCAN", "program": "dft", "known_error": "On metals with no moment on V to Ni or in an f shell in our tests, it told rightly whether a magnet has a net moment or is an antiferromagnet in 4 of 7, gave moments to 7 of 18 that have no magnetic order, and made weak magnets' moments several times too large. Its competing phases and elements may have used any of our builds. Put on one zero, their energies agreed within 0.13 meV per atom in nine of ten, but about one magnetic run in fifty ended in another state."}, "notes": ["The moments are spins alone, and a site's is that within a sphere whose radius is about 0.4 of its atom's shortest bond.", "The values with spin–orbit coupling rest on a further run, with no atom moved and the spins started along c. All the others leave it out."], "caution": "Some of these results are doubtful; see the notes after them.", "structure": {"cell": {"a": 10.573, "c": 5.028}, "sites": [["Ti", "16j", 0.0758, 0.3, 0.2434], ["Pd", "2a", 0, 0, 0], ["Si", "4c", 0, 0.5, 0], ["Bi", "8i", 0.1526, 0.1526, 0.718]], "relaxed_in": "r²SCAN", "starting_structure": "a calculated one, made by putting other elements into a structure from the Materials Project or the Crystallography Open Database and relaxing it with the learned potential PET-OMat"}, "values": {"magnetic_order": "antiferromagnetic", "kind_of_order_is_decided_in_this_method": true, "net_moment_μB_per_formula_unit": 0.0, "site_moments_μB": {"Ti": [0.41, -0.41]}, "with_spin_orbit": {"sizes_of_spin_moments_μB": {"Ti": 0.45}}, "without_it_on_the_same_k_points": {"sizes_of_spin_moments_μB": {"Ti": 0.43}}, "list_of_orders": [{"order": "the ground state's order (spins opposed in none of the Ti–Ti pairs at 2.93 Å, all at 3.13 Å, none at 3.35 Å and none at 4.52 Å)", "energy_meV_per_magnetic_atom": -10.9}, {"order": "spins opposed in none of the Ti–Ti pairs at 2.93 Å, half at 3.13 Å, half at 3.35 Å and all at 4.52 Å (0.3 μB on Ti)", "energy_meV_per_magnetic_atom": -5.5}, {"order": "spins opposed in none of the Ti–Ti pairs at 2.93 Å, all at 3.13 Å, all at 3.35 Å and none at 4.52 Å", "energy_meV_per_magnetic_atom": -4.8}, {"order": "spins opposed in none of the Ti–Ti pairs at 2.93 Å, half at 3.13 Å, half at 3.35 Å and half at 4.52 Å", "energy_meV_per_magnetic_atom": -4.0}, {"order": "spins opposed in all of the Ti–Ti pairs at 2.93 Å, none at 3.13 Å, all at 3.35 Å and none at 4.52 Å", "energy_meV_per_magnetic_atom": -1.2}, {"order": "parallel spins (0.3 μB on Ti)", "energy_meV_per_magnetic_atom": 0}]}, "ground_state": {"method": "r²SCAN", "program": "dft", "energy_above_hull_meV_per_atom": 38}, "notes_on_the_results": {"notes": ["By their coarse meshes of k-points, the list's energies can be several meV off.", "Spins are parallel out to 3.04 Å, and opposed in all of the Ti–Ti pairs at 3.13 Å and in all at 3.20 Å. DFT often gives a metal weak moments that the real one lacks, so this one's may not be real.", "This is the lowest state found from 32 collinear starts. The list's distances and energies, per Ti, are from rougher runs with fewer k-points, on the structure relaxed from parallel spins. With the full k-points, and relaxed only where that promised a gain, this state lies 10.6 meV per Ti below parallel spins. Relaxing this order promised next to no gain, so its structure is the one to which the parallel start relaxed. The list leaves out further states, from −2.9 up."]}}